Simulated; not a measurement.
{"material": "amorphous Zn₅₃Al₂₄In₂₃ oxide", "nominal_atomic_percent": {"Al": 10.74, "In": 10.29, "O": 55.26, "Zn": 23.71}, "how_its_cells_were_made": "The learned potential PET-MAD-S 1.6 cooled 6 melts of about 100 atoms (starting temperature 2800 to 3900 K) at 62 to 86 K/ps, with its pressure corrected to DFT's, to 45% of their starting temperature, and then to 300 K in a few ps. VASP, in r²SCAN+rVV10 without spin, then relaxed each glass's atoms and volume at 0 K. Springs kept the hot anions from pairing. So fast a quench leaves more disorder than a real glass has, and the composition may really crystallise or unmix.", "cell": "Number 1 of 6. One cell's values scatter about the glass's.", "atoms_in_the_cell": {"Al": 11, "In": 11, "O": 57, "Zn": 24}, "structure": {"method": "A learned potential's quench, last relaxed in r²SCAN+rVV10 by our DFT code.", "cubic_cell_side_angstrom": 10.804, "positions_angstrom": {"Al": [[0.33, 2.48, 2.42], [10.01, 5.52, 9.29], [5.95, 9.27, 9.39], [0.36, 8.0, 0.03], [7.72, 4.09, 5.61], [9.53, 1.81, 4.82], [7.23, 4.24, 10.4], [3.12, 2.75, 8.23], [5.85, 8.16, 6.7], [6.49, 1.2, 4.93], [4.21, 6.04, 2.94]], "In": [[8.93, 9.5, 5.26], [0.76, 0.43, 7.16], [4.68, 0.67, 2.23], [3.96, 3.67, 0.35], [8.19, 7.36, 0.3], [3.1, 5.93, 6.62], [4.12, 0.16, 6.99], [10.23, 10.39, 1.35], [1.99, 0.34, 4.0], [2.65, 0.19, 10.37], [6.52, 1.04, 10.27]], "O": [[2.98, 10.56, 1.52], [7.62, 2.69, 9.68], [7.05, 8.44, 5.39], [7.37, 10.27, 9.14], [8.19, 0.68, 5.15], [1.74, 2.32, 7.26], [4.61, 4.39, 2.34], [9.12, 9.66, 3.08], [10.65, 5.66, 2.85], [10.64, 3.08, 0.82], [6.41, 2.77, 5.66], [8.29, 5.6, 9.89], [1.59, 3.49, 3.0], [7.33, 4.49, 3.89], [0.17, 0.92, 5.16], [5.57, 4.7, 10.18], [3.62, 7.12, 1.59], [7.36, 4.28, 7.44], [2.37, 4.92, 0.33], [4.94, 10.41, 10.33], [9.6, 8.8, 10.48], [10.44, 3.92, 8.77], [6.49, 1.47, 3.18], [9.91, 6.55, 7.88], [10.76, 6.3, 10.66], [8.33, 6.92, 2.3], [9.97, 1.32, 8.37], [10.34, 7.93, 5.01], [9.56, 2.59, 3.22], [3.1, 9.17, 3.75], [5.29, 2.14, 0.83], [3.2, 5.46, 4.32], [4.44, 7.51, 5.88], [5.56, 7.09, 3.29], [3.66, 6.76, 8.76], [8.3, 0.61, 0.89], [1.94, 8.36, 10.24], [6.21, 7.9, 10.58], [5.84, 9.72, 2.46], [6.6, 7.3, 8.02], [3.82, 4.22, 7.51], [7.72, 4.02, 1.28], [4.65, 1.83, 8.07], [5.42, 10.69, 5.38], [9.32, 3.18, 5.94], [0.7, 0.8, 2.46], [0.54, 8.49, 1.74], [5.04, 9.27, 7.85], [2.48, 10.46, 8.4], [8.32, 5.86, 5.6], [0.48, 0.28, 10.46], [2.67, 2.38, 9.92], [9.98, 9.7, 7.21], [2.38, 10.47, 5.92], [3.65, 1.61, 3.82], [1.02, 5.13, 5.97], [1.89, 7.68, 6.93]], "Zn": [[2.87, 8.54, 8.46], [8.75, 2.83, 8.07], [9.29, 10.37, 9.01], [0.35, 3.6, 6.92], [3.42, 3.45, 3.67], [5.19, 8.98, 4.21], [6.33, 3.39, 2.63], [8.77, 2.42, 1.22], [5.44, 6.32, 9.21], [7.55, 10.65, 2.57], [7.99, 6.16, 7.54], [2.49, 8.72, 1.96], [8.83, 4.93, 2.7], [2.89, 6.62, 10.55], [0.07, 8.06, 7.15], [1.25, 5.09, 4.04], [0.28, 2.21, 9.86], [5.37, 8.12, 1.52], [2.66, 8.55, 5.44], [10.06, 7.68, 3.04], [10.19, 6.1, 5.72], [5.63, 3.38, 7.35], [0.68, 4.92, 1.18], [7.24, 6.68, 4.12]]}}, "density": {"method": "The volume that VASP's r²SCAN+rVV10 gave after the learned potential's quench.", "known_error": "It was 4% from the measured density (root mean square) in 45 oxide glasses and dense films.", "g_per_cm3": 5.32}, "thermal_conductivity": {"method": "Calculated by the harmonic theory of Allen and Feldman, in r²SCAN+rVV10 without spin, by our plane-wave PAW DFT code. That relaxed the cell's atoms again at its volume, to 0.003 eV/Å, and found its force constants by perturbation theory, at 500 eV and Γ. They were interpolated to 4×4×4 wavevectors, with the long-ranged forces of the Born charges. A mode's diffusivity sums its couplings to the others by the heat flux, and we gave that sum's delta function a Gaussian's standard deviation of 1.1 meV, which is four spacings of the lower half of the modes. The modes have Bose–Einstein statistics, and the structure is frozen at every temperature. Anharmonicity, the long free paths of sound waves, any electrons' heat and a film's interfaces are left out.", "known_error": "It usually reads low, and it failed its check on films. For about 55 bulk oxide glasses at room temperature, it gave a median 0.8 of the measured value, and 0.65 to 1.1 for eight in ten. About a quarter of those were measured as diffusivities, which we multiplied by our own heat capacities. For 19 oxide and nitride films the median was 0.8 too, but that range was 0.5 to 1.6, and it predicted the changes between one laboratory's films no better than assuming none. In–Zn and In–Ga–Zn oxides read 0.45 to 0.75, and no oxide of Hf or Zr could be checked. Other temperatures are nearly unchecked, and the cold values can be much lower still, as Si₃N₄'s was at 100 K.", "at_300_k_w_per_m_k": 0.772, "along_x_y_and_z_at_300_k_w_per_m_k": [0.78, 0.778, 0.759], "by_temperature_w_per_m_k": {"100 K": 0.444, "150 K": 0.578, "200 K": 0.668, "250 K": 0.729, "300 K": 0.772, "400 K": 0.825, "500 K": 0.853, "600 K": 0.87}}, "dielectric_response": {"method": "Perturbation theory in r²SCAN+rVV10 by our DFT code, on a shifted 2×2×2 mesh, with the ions' part from the harmonic modes at Γ. One soft mode can dominate that part in a cell.", "known_error": "These weren't themselves checked against measurements. In 356 oxide cells both constants were a median 2% above those of a method in VASP, whose static constant erred by about 25% against measured oxides. That one was 1.6 to 1.8 times too high for five of nine films with much La or Zr, and only 0.4 to 0.6 of the four highest measured constants, those of Nb₂O₅, SrTa₂O₆, LaLuO₃ and a bismuth borate.", "electronic_dielectric_constant": 3.84, "static_dielectric_constant": 13.2, "mean_born_charges_e": {"Al": 2.66, "In": 3.17, "O": -2.01, "Zn": 2.1}}, "run_times": ["r²SCAN+rVV10 relaxation, perturbation theory with a field and Allen–Feldman sums in our DFT code (103 atoms): 611 s on 16 vCPUs (AMD EPYC)."]}